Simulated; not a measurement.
{"formula": "MgZnS2", "space_group": "Pmc2_1", "property": "point defect", "of": {"defect": "Zn on Mg's site"}, "method": {"name": "HSE06 supercell at one k-point, with the atoms held where r²SCAN left them after a search in PBEsol, and corrected for its size", "program": "VASP 6.6.1, with our DFT code for the band gap and the permittivities, and pydefect 0.10.1 for the correction"}, "notes": ["Charges from +2 to −2 were calculated, in a supercell of 48 atoms whose images lie 10.1 Å apart. There, at one mean-value k-point, away from Γ, VASP relaxed 17 defect structures with PBEsol, and then, with r²SCAN, the best at each charge that the defect held. A relaxation stops, often at its first step in the second functional, once it is predicted to gain under 4 meV more in the first or 8 meV in the second, and that gain is counted. One that runs out of steps may have up to 50 meV left. The size correction (after Kumagai and Oba) uses a static permittivity of 7.1 to 7.6 by axis.", "VASP then ran HSE06 on one of the defect's structures and on the perfect cell, with the atoms held. Those are the states that were stable in r²SCAN or might become so, and the hybrid hasn't tested any other charge. The valence-band top is the perfect cell's highest level, moved by r²SCAN's step from its k-point to the true top, and the gap of 3.9 eV is HSE06's by our DFT code.", "An electron that might trap itself beside it wasn't sought. Only the nearest neighbours are listed, so longer bonds may be left out.", "The remaining notes are on the crystal's structure and ground state.", "The gap in r²SCAN is typically 20 to 30% too narrow, by our tests."], "caution": "Some of these results are doubtful; see the notes after them.", "values": {"host_band_gap_eV": 3.88, "stable_charges": [0], "transition_levels": []}, "structure": {"cell": {"a": 3.906, "b": 6.795, "c": 6.368}, "sites": [["Mg", "2a", 0, 0.1708, 0], ["Zn", "2b", 0.5, 0.336, 0.5], ["S", "2a", 0, 0.1737, 0.3853], ["S", "2b", 0.5, 0.3434, 0.8679]], "relaxed_in": "r²SCAN", "starting_structure": "a calculated one from the Alexandria database"}, "ground_state": {"method": "r²SCAN", "program": "our DFT code", "energy_above_hull_meV_per_atom": 26, "magnetic_order": "none"}, "notes_on_the_results": {"notes": ["The defect is neutral at every Fermi level, with no level found in the gap. No positive state was found to be stable in the gap. No negative state was found to be stable in the gap.", "Counting from the valence-band top, the study from r²SCAN's energies, in the same gap, has no level in the gap.", "At a charge of 0, it has 4 S at 2.34 to 2.36 Å, where Mg had 4 S at 2.44 Å.", "HSE06 often makes so wide a gap too narrow, by a few tenths of an eV or, in the widest, by over 2 eV, so levels may lie further from one edge or both than is given, and one just inside the true gap may be missed."], "on_the_method": {"known_error": "This sort of defect wasn't checked systematically, but donors' levels deeper than 0.1 eV were 0.3 eV from measured ones on average, and anion vacancies' 0.5 eV."}}, "run_times": {"this_property": ["Our DFT code, r²SCAN single point (8 atoms, 54 k-points): 7 s on 4 vCPUs (AMD EPYC).", "Our DFT code, HSE06 single point with band energies (8 atoms, 45 k-points, bands at 1 k-point): 25 s on 16 vCPUs (AMD EPYC).", "Our DFT code, r²SCAN single point with band energies (8 atoms, 128 k-points, bands at 4 k-points): 10 s on 4 vCPUs (AMD EPYC).", "Our DFT code, r²SCAN DFPT Γ-point phonons, permittivity and Born charges with their ground state (8 atoms, 54 k-points, further k-points of its own for the field's response): 44 s on 16 vCPUs (Intel Xeon).", "pydefect, finite-size charge corrections, 17 runs: 2 to 5 s each on 4 vCPUs (AMD EPYC), summing to 51 s.", "Its runs, timed or not, include those on the perfect crystal, and the semilocal search for the defect's structures."]}}